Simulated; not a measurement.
{"formula": "ScPt2In2", "space_group": "Pmmn", "property": "electric field gradients and quadrupole couplings", "method": {"name": "r²SCAN", "program": "dft", "known_error": "These runs use's own PAW data, which differ from the ground state's."}, "notes": ["The gradients are for atoms at rest. Vzz is the tensor's principal value of largest size. A coupling is the size of eQVzz/h, for the isotope's tabulated quadrupole moment Q (Stone, IAEA, INDC(NDS)-0833, 2021). A site's number counts its element's sites in the structure's order.", "Spin–orbit coupling is left out, which can move the gradients at and beside Pt and In. In our tests it moved some heavy elements' by next to nothing, and Bi's in Bi₂Se₃ by over half.", "At Sc, In1 and In2, a coarser mesh of k-points may change the gradient by up to a quarter, or by 0.04 × 10²¹ V/m² where it is small."], "caution": "Some of these results are doubtful; see the notes after them.", "values": {"sites": {"Sc": {"Vzz_1e21_V_per_m2": -2.02, "asymmetry": 0.72, "isotope": "45Sc", "quadrupole_coupling_size_MHz": 10.8, "highest_NQR_line_MHz": 2.18}, "Pt1": {"Vzz_1e21_V_per_m2": -4.34, "asymmetry": 0.98}, "Pt2": {"Vzz_1e21_V_per_m2": 7.71, "asymmetry": 0.05, "Vzz_axis": "along a"}, "In1": {"Vzz_1e21_V_per_m2": -4.84, "asymmetry": 0.96, "isotope": "115In", "quadrupole_coupling_size_MHz": 90.3, "highest_NQR_line_MHz": 13.9}, "In2": {"Vzz_1e21_V_per_m2": -7.73, "asymmetry": 0.12, "isotope": "115In", "quadrupole_coupling_size_MHz": 144, "highest_NQR_line_MHz": 24.0}}}, "structure": {"origin_choice": 2, "cell": {"a": 4.532, "b": 4.554, "c": 9.768}, "sites": [["Sc", "2a", 0.25, 0.25, 0.171], ["Pt", "2b", 0.25, 0.75, 0.3333], ["Pt", "2b", 0.25, 0.75, 0.9888], ["In", "2a", 0.25, 0.25, 0.4997], ["In", "2a", 0.25, 0.25, 0.8243]], "relaxed_in": "r²SCAN", "starting_structure": "a calculated one from the Alexandria database"}, "ground_state": {"method": "r²SCAN", "program": "dft", "energy_above_hull_meV_per_atom": 10, "magnetic_order": "none"}, "notes_on_the_results": {"notes": ["By Löwdin's projections in the DFT code, Pt1's d orbitals hold 9.08 electrons, and dxy + dx²−y² − (dxz + dyz)/2 − dz² is +0.03, with z along the axis of Vzz; Pt2's d orbitals hold 9.08 electrons, and dxy + dx²−y² − (dxz + dyz)/2 − dz² is 0.00, with z along the axis of Vzz. These counts move charge from anions to cations, so they compare only between sites with like neighbours, and to about 0.03 electron. A positive imbalance makes Vzz more positive, but uneven p orbitals, which aren't counted, often outweigh it.", "The gradient at Pt1 and Pt2 is what is left of large parts that cancel.", "We haven't compared a gradient at Pt1 and Pt2 with measurement, so the known error doesn't cover it.", "Where the asymmetry is near 1, Vzz's sign and axis say little."]}, "run_times": {"this_property": ["r²SCAN single point with electric field gradients (10 atoms, 1,872 k-points): 3.1 min on 4 vCPUs (Intel Xeon).", "r²SCAN single point with electric field gradients on a coarser k-mesh as a check (10 atoms, 896 k-points): 60 s on 4 vCPUs (Intel Xeon).", "r²SCAN single point (10 atoms, 448 k-points): 44 s on 4 vCPUs (AMD EPYC).", "Together these used 19 vCPU-minutes."]}}